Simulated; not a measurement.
{"formula": "RbPuF4", "space_group": "Pnma", "property": "refractive index and optical absorption", "method": {"name": "r²SCAN by independent particles, moved to HSE06's gap, without excitons, local fields, phonons or spin–orbit coupling", "program": "dft", "known_error": "We have no test on magnets, and in our tests on 54 other crystals with direct gaps over 1.2 eV, it missed the refractive index measured below the gap by 3% on average."}, "notes": ["Spin–orbit coupling, which is left out, splits a partly filled f shell, and may change the gap and this spectrum markedly.", "The onsets share the error of HSE06's gap. We have no test on such magnets, and in our tests on four magnetic dioxides of actinides HSE06 missed the measured gap by 0.3 eV on average.", "The remaining notes are on the crystal's structure and ground state.", "A partly filled 5f shell has several states in r²SCAN, and a calculation can end in one that is up to 0.1 eV per atom above the lowest, with another gap and another ranking of the magnetic orders.", "r²SCAN puts the filled 5f levels of plutonium too high and the empty ones too low, so the real gap may be much wider than r²SCAN's, as it was by 1.5 to 2 eV in our tests of three dioxides.", "r²SCAN can choose the wrong magnetic order, or give one to a crystal that really has none."], "caution": "Some of these results are doubtful; see the notes after them.", "values": {"refractive_index_at_long_wavelengths": 1.55, "electronic_permittivity": 2.41, "refractive_index_at_589_nm": 1.56, "birefringence_at_long_wavelengths": 0.003, "birefringence_at_589_nm": 0.003, "abbe_number": 81, "onset_of_direct_absorption_at_1_per_μm_eV": 3.79, "onset_above_band_gap_eV": 0.1, "onset_of_direct_absorption_at_10_per_μm_eV": 7.29, "direct_absorption_at_589_nm_per_μm": 0, "efficiency_of_an_ideal_solar_cell_0.5_μm_thick_by_direct_absorption_percent": 0.2}, "structure": {"cell": {"a": 6.44, "b": 3.797, "c": 15.933}, "sites": [["Rb", "4c", 0.2252, 0.25, 0.1977], ["Pu", "4c", 0.2515, 0.25, 0.9404], ["F", "4c", 0.0986, 0.25, 0.8109], ["F", "4c", 0.1089, 0.25, 0.3713], ["F", "4c", 0.1339, 0.25, 0.5397], ["F", "4c", 0.4878, 0.25, 0.4451]], "relaxed_in": "r²SCAN", "starting_structure": "a calculated one from the Alexandria database"}, "ground_state": {"method": "r²SCAN", "program": "dft", "energy_above_hull_meV_per_atom": 0, "magnetic_order": "antiferromagnetic"}, "notes_on_the_results": {"notes": ["Every transition is moved up by 2.91 eV, which makes the least direct gap 3.69 eV, as in HSE06. That is also its band gap.", "The transition across r²SCAN's least direct gap is forbidden or nearly so: its Kane energy 2|p|²/m is under 0.01 eV. No transition at that point up to 3.0 eV higher has a mean Kane energy of 1 eV.", "Some polarisation reaches 1 per μm at 3.77 eV, and each has done so by 4.97 eV. But they don't all reach it at once until 6.57 eV. By axis, it is first reached at 3.77 eV along a, 4.96 eV along b and 3.80 eV along c.", "Up to 11 eV, the mean ε₂, smoothed by 0.1 eV, has peaks of 0.61 at 7.7 eV, 0.92 at 8.9 eV, 0.86 at 9.8 eV and 0.82 at 10.4 eV.", "The shift exceeds the gap that it corrects, so the strength of the absorption near the edge is uncertain. Where that absorption is strong, the index is uncertain too, even at long wavelengths. In a magnet one shift for all transitions is crude, and those within an ion's own shell, which colour many such crystals, are missing. With Pu, spin–orbit coupling could lower the edge by anything from almost nothing to about 1.2 eV, and no value from this spectrum is corrected for that. If p, d or f levels of Pu form a band edge, spin–orbit coupling mixes them, which can brighten a weak or forbidden transition, though not one that parity forbids, and can shrink the spread between polarisations. r²SCAN misplaces the f levels of Pu, so the transitions from or to them are unreliable.", "The remaining notes are on the crystal's structure and ground state.", "The ground state's moments on plutonium are the spins alone, without the orbital moments that spin–orbit coupling brings. The real moments on plutonium, and their order, may be quite different, or they may vanish."]}, "run_times": {"this_property": ["HSE06 single point with band energies, 2 runs (48 atoms, 12 k-points, bands at 9 k-points, spin-polarised): 41 to 42 min each on 32 vCPUs (Intel Xeon).", "PBEsol+U single point, 2 runs (48 atoms, 4 k-points, spin-polarised): 33 s to 4.4 min each on 4 vCPUs (Intel Xeon).", "PBEsol+U search for the lowest filling of the orbitals (48 atoms, 4 k-points, spin-polarised, light settings): 2.5 min on 16 vCPUs (Intel Xeon).", "r²SCAN single point with independent-particle optics, 2 runs (48 atoms, 48 k-points, spin-polarised): 2.0 min (1 k-point for the optics, 159 empty bands) and 93 min (254 empty bands, k·p interpolation between the k-points) on 16 vCPUs.", "Together these used 70 vCPU-hours."]}}